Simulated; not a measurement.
{"molecule": "Si(nPr)(OMe)3", "what": "The cross section and rate for the ionisation of trimethoxy(propyl)silane by electrons, with its polarisability, in the gas", "formula": "C6H16O3Si", "ligands": {"nPr": "propyl", "OMe": "methoxo"}, "about": "Each species is calculated as one molecule in vacuum, in its lowest form found. Molecules are chosen to fill series, and some have never been made.", "series": ["The ions of Si(OMe)3X, in the gas", "The ions of Si(nPr)X3, in the gas", "The ions of Si(nPr)(OMe)ₙ, in the gas"], "method": {"structure": "The lowest form found of the neutral, a singlet, from starts that the learned potential OrbMol-v2 proposed. It was relaxed in ωB97X-D3(BJ), in PySCF.", "cross_section": "The binary-encounter-Bethe (BEB) model of Kim and Rudd (Phys. Rev. A 50, 3954), a formula with no fitted constant, on the binding and kinetic energies of Hartree–Fock orbitals from PySCF 2.15.1. Those are in def2-TZVP. The level with the largest share (94%) of the orbital that ωB97X-D3(BJ)'s ion lacks is moved to ωB97M-V's vertical ionisation energy, as is any that lies above that, and the others keep Hartree–Fock's energies, which are often too deep. The rates depend strongly on those levels, so they're rougher than the peak. It's the total over all the ions that a collision gives, but leaves out excitation followed by autoionisation. Orbitals of like energies are listed together. Atoms beyond Ne have that basis uncontracted, and SBKJC core potentials, after Huo and Kim (Chem. Phys. Lett. 319, 576). Ionisation from those cores is left out.", "on_G₀W₀'s_levels": "The same sum, on ωB97X-D3(BJ)'s orbitals in that basis, with their binding energies from PySCF's G₀W₀ (density-fitted, by analytic continuation), and with no level moved. Each estimates a band of the photoelectron spectrum, without spin–orbit coupling, though beyond about 20 eV a real band often breaks up into satellites. Levels that DFT puts deeper than 40 eV only keep DFT's energies, and are marked so. A level's make-up is Löwdin's, in the free atoms' orbitals.", "dipole_and_polarisability": "ωB97M-V without its VV10 term, in PySCF, with all electrons in x2c-TZVPPall and diffuse functions. The polarisability is the electronic part alone, from the dipole in small static fields."}, "checks_against_measurements": ["On 13 measured peak cross sections of main-group molecules (etchants, CO2 and halides of Si, Ga, Ge and Sn), BEB on Hartree–Fock's levels is off by a mean of 1.54 Å² (20.6%), and it misses the limits that were set beforehand (20% in values, 50% in their differences, and 85% of those with the right sign). Its mean signed error is -9.8%, and its largest is 3.71 Å². Its differences between related molecules are 38% off, and 10 of the 11 that are clearly not zero have the right sign. On those 13, BEB on G₀W₀'s levels is off by 22.7%, and misses the limits too. On 7 more (alcohols, oxides of nitrogen and C2H2), which are too few to judge, the two are off by 12.5% and 20.6%, or 16.1% and 19.5% with a rough value for SiMe4.", "The rates, and the cross sections away from the peak, aren't checked.", "On 240 measured photoelectron bands up to 20 eV, of 50 small closed-shell molecules with no metal (matched in order), G₀W₀ is off by a mean of 0.24 eV (1.6%) and at most 1.0 eV, which passes the limit of 3% that was set beforehand. On 58 measured first bands of closed shells, many with heavy atoms, G₀W₀ is off by a mean of 0.15 eV (1.3%) and at most 0.5 eV, which passes the limit of 3% that was set beforehand. Radicals' aren't checked.", "On 16 measured polarisabilities (of hydrides, halides, three metallocenes and OsO4), ωB97M-V is off by a mean of 0.31 Å³ (3.6%), which passes the limit of 6% that was set beforehand, as do its trends. It had no case like this one, so this counts as unchecked."], "vertical_ionisation_energy_eV": {"ωB97M-V": 9.94, "PBE0-D3(BJ)": 9.48, "r²SCAN-D4": 9.07, "B2GP-PLYP-D3(BJ)": 9.86, "CCSD(T)": 10.1}, "Hartree–Fock_orbitals_[binding_eV,kinetic_eV,electrons]": [[11.3, 42.7, 2, "moved to the ionisation energy"], [12.2, 52.2, 4], [12.6, 50.3, 2], [12.7, 30.9, 2], [12.9, 40.2, 4], [13.2, 41.5, 2], [13.6, 43.0, 2], [14.4, 27.8, 2], [14.7, 31.3, 2], [15.6, 28.7, 2], [16.2, 40.6, 4], [16.6, 37.4, 4], [17.1, 32.6, 4], [17.4, 36.1, 2], [18.0, 41.1, 4], [19.5, 41.2, 2], [21.7, 32.8, 2], [24.9, 40.3, 6], [25.5, 37.2, 2], [28.5, 34.2, 2], [36.3, 70.7, 4], [37.2, 65.3, 2], [305.9, 436.0, 12], [559.0, 794.4, 6]], "BEB_cross_section_Å²": {"10 eV": 0.00681, "12 eV": 0.236, "15 eV": 1.73, "20 eV": 6.16, "30 eV": 13.8, "50 eV": 20.7, "70 eV": 22.7, "100 eV": 22.6, "200 eV": 18.5, "500 eV": 11.1, "1000 eV": 6.75}, "its_peak": {"eV": 82, "Å²": 22.9}, "BEB_rate_coefficient_for_Maxwellian_electrons_m³_per_s": {"kT = 2 eV": {"value": 2.6e-16, "with_the_methods'_highest_and_lowest_ionisation_energies": [2.5e-16, 3.4e-16]}, "kT = 3 eV": {"value": 2.7e-15, "with_the_methods'_highest_and_lowest_ionisation_energies": [2.7e-15, 3.1e-15]}, "kT = 5 eV": {"value": 2.2e-14, "with_the_methods'_highest_and_lowest_ionisation_energies": [2.1e-14, 2.3e-14]}, "kT = 10 eV": {"value": 1.3e-13, "with_the_methods'_highest_and_lowest_ionisation_energies": [1.3e-13, 1.4e-13]}}, "on_G₀W₀'s_levels": {"G₀W₀_levels_[binding_eV,kinetic_eV,electrons,make-up]": [[10.3, 48.4, 2, "42% O 2p, 41% C 2p"], [10.9, 56.5, 4, "72% O 2p"], [11.4, 53.7, 2, "64% O 2p"], [11.6, 52.3, 2, "59% O 2p"], [12.0, 33.7, 2, "42% H 1s, 42% C 2p"], [12.1, 39.6, 2, "33% C 2p, 30% H 1s"], [12.2, 33.7, 2, "58% C 2p, 32% H 1s"], [12.5, 43.2, 2, "36% C 2p, 33% O 2p"], [13.6, 28.5, 2, "59% C 2p, 37% H 1s"], [13.7, 32.5, 2, "72% C 2p"], [14.6, 29.7, 2, "64% C 2p, 25% H 1s"], [15.1, 37.1, 6, "47% C 2p, 26% O 2p"], [15.5, 40.5, 2, "41% C 2p, 36% O 2p"], [15.8, 33.3, 4, "46% C 2p, 27% O 2p"], [15.9, 27.7, 2, "57% C 2p, 25% H 1s"], [16.5, 38.4, 2, "39% O 2p, 36% C 2p"], [16.5, 43.2, 2, "47% O 2p, 30% C 2p"], [17.8, 41.0, 2, "39% O 2p, 28% C 2p"], [19.6, 33.6, 2, "34% H 1s, 32% C 2s"], [22.2, 42.0, 6, "41% C 2s, 31% H 1s"], [22.8, 38.1, 2, "40% C 2s, 26% H 1s"], [24.8, 35.0, 2, "63% C 2s, 24% H 1s"], [30.9, 70.9, 4, "66% O 2s"], [31.6, 64.7, 2, "63% O 2s"], [280.0, 435.6, 12, "99% C 1s", "DFT's"], [522.6, 793.8, 6, "100% O 1s", "DFT's"]], "BEB_cross_section_Å²": {"12 eV": 0.401, "15 eV": 2.62, "20 eV": 8.14, "30 eV": 16.7, "50 eV": 24.0, "70 eV": 25.9, "100 eV": 25.5, "200 eV": 20.6, "500 eV": 12.2, "1000 eV": 7.45}, "its_peak": {"eV": 78, "Å²": 26.0}, "BEB_rate_coefficient_for_Maxwellian_electrons_m³_per_s": {"kT = 2 eV": 3.9e-16, "kT = 3 eV": 3.8e-15, "kT = 5 eV": 2.8e-14, "kT = 10 eV": 1.6e-13}, "agreement": "Its first level, at 10.33 eV, is 4% above ωB97M-V's vertical ionisation energy. Its peak is 14% above that on Hartree–Fock's levels, and its rate at kT = 3 eV is 40% above theirs."}, "in_ωB97M-V": {"dipole_moment_D": 1.01, "mean_polarisability_Å³": 16.4}, "atoms_in_ωB97X-D3(BJ)_Å": "Si 0.000 0.000 0.000; C 4.181 0.382 -0.524; C 2.705 0.757 -0.397; C 1.793 -0.452 -0.138; H 4.546 -0.103 0.397; H 4.810 1.268 -0.709; H 4.342 -0.324 -1.355; H 2.574 1.488 0.418; H 2.374 1.272 -1.315; H 1.903 -1.195 -0.948; H 2.102 -0.967 0.788; C -1.377 1.649 1.590; O -0.146 1.023 1.267; H -1.236 2.240 2.507; H -2.171 0.903 1.770; H -1.705 2.320 0.779; C -0.791 0.096 -2.560; O -0.574 0.763 -1.330; H -1.503 -0.738 -2.443; H -1.205 0.819 -3.279; H 0.152 -0.302 -2.975; C -0.769 -2.232 1.267; O -0.949 -1.331 0.190; H 0.176 -2.794 1.168; H -1.601 -2.952 1.265; H -0.762 -1.707 2.238", "run_times": ["ωB97X-D3(BJ) relaxations of a neutral species, with its vibrations, and its single points in four functionals and with spin–orbit coupling, and its ions at that structure, its Hartree–Fock orbitals and its dipole in small fields, in PySCF (26 atoms): 1,110 s on 16 vCPUs (AMD EPYC).", "ωB97X-D3(BJ) single points of a neutral and its cation, with the neutral's Hartree–Fock orbitals and G0W0 levels, in PySCF (26 atoms): 209 s on 16 vCPUs (AMD EPYC)."]}